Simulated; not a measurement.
{"formula": "Pb2NiPuO8", "space_group": "Cmmm", "property": "relaxed structure and formation energy", "method": {"name": "r²SCAN+U (U = 2.4 eV on Ni and 1 eV on Pu)", "program": "dft", "known_error": "On 18 oxides and halides of Np and Pu in our tests, each left out of the fit of its elements' energies, it missed measured formation enthalpies by 0.04 eV per atom on average, but, partly against estimated enthalpies, it put some halides 0.05 to 0.27 too low."}, "notes": ["A learned potential took the relaxation's first steps, and DFT finished it. No distortion of lower symmetry was looked for, except any that an order of spins or orbitals brings, so the crystal may be unstable against one.", "The values with spin–orbit coupling rest on a further run, with no atom moved and the spins started along c. All the others leave it out. Without spin–orbit coupling, the formation energy of a compound of Pb or Bi is probably too low.", "The hull is built from a list of measured and predicted phases of these elements, in the same method. Most of those were relaxed by a learned potential and then loosely by DFT, which in a few left the potential's cell as it was.", "The energies of the metals with a U, and of O₂, F₂ and Cl₂, each have a shift that is fitted to measured formation enthalpies.", "The density takes Pu's mass number as 244.", "A label such as O1 counts that element's sites, in the structure's order.", "The formation energy is relative to fcc Pb, Ni's fitted energy, Pu's fitted energy and O₂'s fitted energy.", "Our list of phases has no other structure of this formula, so none was compared.", "The moments on plutonium are the spins alone, without the orbital moment, which opposes the spin and is usually as large or larger. The real moments on plutonium, and their order, may be quite different, or they may vanish.", "Plutonium has no stable isotope, so this crystal is radioactive.", "Its gap is called direct or indirect in the zone of the magnetic cell, which is twice as large as the crystal's primitive cell and folds its bands.", "The formation energy isn't corrected for spin–orbit coupling.", "In our tests on oxides, the gap in r²SCAN with a U missed measured ones by 0.5 eV on average, and was about as often too wide as too narrow.", "r²SCAN+U can choose the wrong magnetic order, or give one to a crystal that really has none."], "caution": "Some of these results are doubtful; see the notes after them.", "values": {"formation_energy_eV_per_atom": -1.537, "energy_above_hull_meV_per_atom": 111, "band_gap_eV": 1.5, "gap_is_direct": false, "least_direct_gap_eV": 1.54, "density_g_per_cm3": 8.68, "volume_Å3_per_atom": 13.48, "magnetic_order": "antiferromagnetic", "kind_of_order_is_decided_in_this_method": true, "net_moment_μB_per_formula_unit": 0.0, "band_gap_with_spin_orbit_eV": 1.4, "dimensions_of_bonding": 3, "is_polar": false, "nearest_neighbours_Å": {"Pu–O": 2.01, "Ni–O": 2.09, "Pb–O": 2.13}, "neighbours": {"Pb": "6 O (2 at 2.13, 2 at 2.15 and 2 at 2.26 Å) [PbO₆ octahedron, angles 79 to 97°]", "Ni": "6 O (2 at 2.09 and 4 at 2.12 Å) [NiO₆ octahedron, angles 76 to 104°]", "Pu": "6 O (4 at 2.01 and 2 at 2.18 Å) [PuO₆ octahedron, angles 81 to 99°]", "O1": "1 Ni at 2.09 Å and 2 Pb at 2.13 Å", "O2": "2 Pb at 2.15 Å and 1 Pu at 2.18 Å", "O3": "1 Pu at 2.01 Å, 1 Ni at 2.12 Å and 1 Pb at 2.26 Å"}, "shortest_distances_of_other_pairs_Å": {"Pb–Pb": 3.11, "Ni–Pu": 3.21, "Pb–Ni": 3.87, "Pb–Pu": 3.91}, "lowest_mixture_of_other_formulas": [{"formula": "PbNiO3", "space_group": "R3c", "share_of_atoms": 0.417, "formation_energy_eV_per_atom": -1.15, "structure_is_from": "the Materials Project"}, {"formula": "PbO2", "space_group": "P4_2/mnm", "share_of_atoms": 0.25, "formation_energy_eV_per_atom": -1.063, "structure_is_from": "the Materials Project"}, {"formula": "PuO2", "space_group": "Fm-3m", "share_of_atoms": 0.25, "formation_energy_eV_per_atom": -3.613, "structure_is_from": "the Materials Project"}, {"formula": "O2", "share_of_atoms": 0.083}], "energy_above_that_mixture_meV_per_atom": 111}, "structure": {"cell": {"a": 7.084, "b": 7.116, "c": 6.416}, "sites": [["Pb", "4k", 0, 0, 0.242], ["Ni", "2b", 0.5, 0, 0], ["Pu", "2c", 0.5, 0, 0.5], ["O", "4g", 0.2049, 0, 0], ["O", "4h", 0.1926, 0, 0.5], ["O", "8n", 0, 0.3166, 0.261]], "relaxed_in": "r²SCAN+U (U = 2.4 eV on Ni and 1 eV on Pu)", "before_relaxation": {"source": "a calculated one from the Alexandria database", "space_group": "C2/m", "cell": {"a": 7.238, "b": 7.135, "c": 6.524, "beta": 91.6}, "sites": [["Pb", "4i", 0.4863, 0, 0.2417], ["Ni", "2a", 0, 0, 0], ["Pu", "2c", 0, 0, 0.5], ["O", "4g", 0, 0.2942, 0], ["O", "4h", 0, 0.3043, 0.5], ["O", "4i", 0.1783, 0, 0.257], ["O", "4i", 0.1847, 0, 0.7269]]}}, "notes_on_the_results": {"notes": ["The crystal's relaxation began in space group C2/m with 12 atoms in the primitive cell, and ended within 0.03 Å of the higher symmetry of space group Cmmm.", "Through its 6 O, Pb shares edges with 2 Pb, and corners with 4 Ni and 4 Pu. Through its 6 O, Ni shares edges with 2 Pu, and corners with 8 Pb. Through its 6 O, Pu shares edges with 2 Ni, and corners with 8 Pb.", "Occupations of the d and f shells' natural orbitals, out of 1 for each spin, with U = 2.4 eV on Ni and 1 eV on Pu: Ni, majority 1.00 × 2, 0.99 × 2, 0.98 and minority 1.00, 0.99, 0.98, 0.14, 0.13; Pu, majority 0.99, 0.98, 0.57, 0.43, 0.28, 0.26, 0.13 and minority 0.30, 0.27, 0.20, 0.16, 0.13, 0.09, 0.01. These 5f orbitals are found without spin–orbit coupling, which would mix them, so the real states are combinations of them.", "The electrons with a U may settle in several states, and this is the lowest that a search found in this cell."]}, "run_times": {"relaxation_and_ground_state": ["The learned potential PET-OMat, first guess at the structure, which DFT may not use (12 atoms): 9 s on 4 vCPUs (AMD EPYC).", "r²SCAN+U single point, 10 runs: from 32 s (12 atoms, 64 k-points, light settings) to 1.7 min (24 atoms, 32 k-points, spin-polarised, light settings) on 4 vCPUs (Intel Xeon), summing to 9.9 min.", "r²SCAN+U single point, 6 runs (spin-polarised): from 14 s (24 atoms, 36 k-points, light settings) to 37 s (24 atoms, 32 k-points, light settings) on 16 vCPUs (Intel Xeon), summing to 2.9 min.", "r²SCAN+U search for the lowest filling of the orbitals, 2 runs (spin-polarised, light settings): 46 s (24 atoms, 8 k-points) and 73 s (12 atoms, 18 k-points) on 4 vCPUs (Intel Xeon).", "r²SCAN+U relaxation, 5 runs (spin-polarised): from 82 s (12 atoms, 256 k-points, 2 steps) to 7.3 min (24 atoms, 30 k-points, 14 steps) on 16 vCPUs, summing to 22 min.", "r²SCAN+U single point with band energies, 3 runs (24 atoms, spin-polarised): from 16 s (16 k-points, bands at 12 k-points) to 2.4 min (128 k-points, bands at 28 k-points) on 16 vCPUs, summing to 4.3 min.", "r²SCAN+U+SOC single point with band energies (24 atoms, 16 k-points, bands at 12 k-points): 3.5 min on 16 vCPUs (Intel Xeon).", "Together these used 9.5 vCPU-hours."]}}